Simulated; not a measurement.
{"material": "amorphous SiO₂/largely crystalline HfO₂ with an oxide layer of 75% Pm and 25% Pb", "family": "dipole layers between amorphous silica and largely crystalline hafnia", "design": {"dopant": "Pm", "codopant": "Pb", "share": 25}, "added_cations_1e14_per_cm2": {"Pb": 1.81, "Pm": 5.44}, "method": "Learned potentials made this structure. NEP89 quenched the two films, and PET-MAD relaxed them, and then, with every mass set to 25 u, melted the middle of the stack at 5000 K, held it at 3200 K for 4.5 ps, cooled it to 1400 K in 9 ps and then to 100 K, and relaxed it. r²SCAN in our DFT code at 500 eV (PAW, Γ point, dipole correction) then relaxed it for up to 12 steps, towards 0.12 eV/Å. Atoms tagged 0 stayed where the potentials put them, and those tagged 2 moved as one body. The undoped stacks' and crystalline oxides' values were calculated beforehand in our DFT code, with the same PAW files. A threshold shift is the vacuum step of a blank, which is the same stack with a layer of HfO₂, less this stack's. The learned potential is poor for open 4f shells, so it melted La in place of Pm, and only the DFT relaxation tells the two apart. There Pm is trivalent, with its 4f electrons held in the core, so their levels are left out of the gap.", "check_against_measurements": "This method missed its check: for six elements, differences between mean shifts were 0.32 V off, where 0.25 was allowed and predicting no change gives 0.44. That supports a large change's direction, and not its size. The other quantities are unchecked. No measured shift was compared for Pb. No measured shift was compared for Pm.", "limits": "There is no silicon channel, gate metal or fixed charge, and the layer was put at the interface by hand. The potentials have no explicit long-range electrostatics. PET-MAD's energies favour large dipoles more than r²SCAN's do, so it probably exaggerates differences between layers. The slab's free faces can set its gap. The melt's height is fixed by an assumed volume for each oxide, which the added thickness mostly repeats.", "note": "This is one small glass. Its step scatters from glass to glass by 0.6 to 1.2 V, depending on the layer, so only the mean of many is a prediction. A state's shares are as our DFT code divides it among the atoms, and another division would give other shares.", "caution": "Some of these results are doubtful; see the notes after them.", "zero_of_the_shifts": "The blank only adds HfO₂ to HfO₂, which should shift nothing, yet its vacuum step lies 0.26 ± 0.05 V from that of the stack with no layer, for an unknown cause. So the zero of these shifts is unsure by about that much, and those from the blank were mostly more negative than the measured ones.", "threshold_shift_of_all_cells_V": {"mean": -0.621, "standard_error": 0.069, "cells": 128, "mean_from_the_stack_with_no_layer": -0.356}, "r2SCAN": {"vacuum_step_hafnia_less_silica_eV": -0.982, "slab_gap_eV": 3.659, "highest_filled_state_shares": {"Si": 0.03, "O": 0.79, "Hf": 0.0, "Pm": 0.02, "Pb": 0.16}, "lowest_empty_state_shares": {"Si": 0.43, "O": 0.55, "Hf": 0.0, "Pm": 0.02, "Pb": 0.0}, "threshold_shift_V": 0.361, "largest_force_left_eV_per_angstrom": 0.049, "dopants": {"Pb": {"effective_coordination_number": 3.03, "oxygen_bond_angstrom": 2.346, "share_of_its_oxygens_on_Si": 0.43, "share_of_its_oxygens_on_Hf": 0.43}, "Pm": {"effective_coordination_number": 5.72, "oxygen_bond_angstrom": 2.41, "share_of_its_oxygens_on_Si": 0.52, "share_of_its_oxygens_on_Hf": 0.62}}, "Si_O_Si_bridges": 36, "oxygens_on_one_Si": 23, "O_O_bonds": 0}, "structure_from_the_learned_potentials": {"cell_angstrom": [10.5, 10.5, 30.0], "elements": "Si O O Si Si O O O O Si O O O Si O Si O Si O O O O Si O Si Si Si Si O O Si O O O Si Si Si Si O O O O Si O O O Si O O O O O O O O Si O O O O O O O O O Si O Si O Si O Si O O O Hf O O Hf O Hf Hf Hf O O Hf Hf O Hf O O O Hf O Hf O O O O O Hf Hf O O Hf O Hf O O O O O O Hf Hf O O Hf O O O O O Hf O Hf O O O Hf O Hf O O O Hf Hf O O Hf O O O O Pm O O Pm O O O O O O O Pm Pb Pb O O Pm Pm Pm", "tags": "0111101011101010110111000111001100110100100001010011111111011110001000012122112121212112222112111121222122111121111221221211222222122112121121211111111111111111111", "positions_angstrom": [[6.169, 8.598, 8.672], [1.818, 10.334, 11.218], [8.988, 1.98, 10.388], [0.848, 9.001, 11.24], [7.61, 6.675, 12.237], [3.147, 6.063, 6.913], [5.835, 3.939, 13.779], [7.966, 6.501, 6.169], [5.465, 8.231, 10.064], [10.248, 0.102, 19.136], [8.773, 2.493, 13.209], [3.481, 0.656, 8.333], [8.533, 5.317, 12.495], [1.668, 5.991, 7.603], [8.119, 7.897, 13.203], [1.436, 3.488, 6.304], [1.729, 7.23, 15.742], [2.104, 1.091, 12.316], [7.749, 8.847, 8.863], [0.294, 5.664, 11.184], [5.275, 0.982, 10.361], [0.874, 4.595, 16.746], [9.06, 3.06, 6.649], [9.16, 4.525, 7.294], [2.323, 1.757, 8.52], [10.146, 5.449, 12.66], [5.949, 0.273, 16.775], [1.752, 6.229, 10.657], [2.502, 4.258, 5.291], [5.231, 5.897, 5.513], [8.854, 7.902, 9.569], [6.337, 6.326, 15.152], [0.892, 1.212, 9.042], [1.892, 6.64, 9.083], [5.542, 5.528, 13.98], [10.338, 2.616, 13.545], [6.396, 6.218, 6.657], [9.67, 8.193, 13.633], [6.425, 4.864, 7.594], [9.197, 1.808, 7.683], [2.134, 9.837, 17.526], [5.918, 7.503, 7.512], [6.14, 3.351, 7.017], [2.119, 2.193, 6.968], [5.834, 2.175, 8.087], [2.842, 2.972, 9.43], [3.899, 4.96, 5.94], [2.847, 0.526, 13.601], [10.445, 3.09, 5.709], [4.702, 3.563, 6.268], [6.629, 9.386, 16.226], [3.08, 2.382, 11.896], [2.763, 5.038, 11.061], [0.324, 4.223, 13.504], [3.928, 5.717, 14.252], [3.494, 3.573, 10.811], [5.051, 3.774, 10.83], [10.216, 8.738, 10.042], [7.493, 2.953, 6.134], [6.089, 6.293, 12.567], [8.082, 7.163, 10.78], [1.861, 7.715, 11.345], [0.654, 1.797, 12.412], [9.209, 6.753, 8.501], [0.376, 6.528, 6.682], [5.028, 0.92, 8.751], [10.424, 9.153, 12.565], [9.854, 1.72, 9.165], [5.696, 10.062, 8.251], [9.309, 6.097, 7.052], [1.32, 4.409, 7.664], [4.649, 5.251, 17.889], [7.332, 10.096, 22.892], [0.255, 9.05, 19.331], [2.078, 2.36, 24.657], [5.582, 3.732, 23.182], [2.693, 3.265, 15.311], [9.022, 8.761, 21.124], [3.834, 6.315, 24.285], [9.286, 0.909, 20.179], [2.082, 3.73, 23.184], [2.735, 9.94, 19.482], [9.081, 8.982, 23.184], [5.755, 8.989, 21.043], [5.584, 5.17, 24.708], [7.36, 4.612, 20.425], [0.058, 7.354, 20.531], [7.33, 7.57, 22.7], [0.334, 6.317, 24.285], [0.329, 7.569, 22.7], [9.081, 7.611, 24.658], [5.963, 6.256, 20.619], [3.899, 7.073, 20.589], [5.583, 10.42, 24.707], [7.038, 7.406, 16.748], [0.028, 1.841, 14.94], [9.568, 9.058, 14.965], [8.805, 6.248, 20.598], [2.079, 7.61, 24.66], [8.881, 6.611, 16.481], [2.081, 8.981, 23.186], [7.333, 6.317, 24.284], [3.826, 7.569, 22.701], [7.658, 8.157, 18.556], [0.332, 1.067, 24.282], [0.332, 10.094, 22.894], [0.107, 2.539, 20.584], [5.334, 3.878, 17.42], [2.765, 3.101, 18.549], [5.512, 6.576, 17.725], [0.328, 2.318, 22.698], [3.203, 5.527, 17.159], [7.668, 4.926, 18.463], [1.834, 4.953, 18.772], [7.33, 7.777, 20.462], [9.082, 10.42, 24.708], [3.825, 2.318, 22.699], [7.062, 2.881, 17.603], [0.333, 4.846, 22.895], [2.082, 10.419, 24.708], [1.974, 3.465, 21.032], [5.579, 2.362, 24.653], [2.243, 8.815, 21.071], [2.3, 5.273, 15.341], [2.084, 5.169, 24.709], [3.832, 1.068, 24.283], [9.079, 2.362, 24.654], [3.832, 4.845, 22.894], [5.579, 7.611, 24.656], [9.082, 3.732, 23.182], [5.541, 3.553, 21.056], [7.332, 1.068, 24.281], [3.831, 10.094, 22.894], [9.059, 3.655, 21.153], [6.408, 0.782, 18.241], [5.581, 8.982, 23.183], [3.758, 2.867, 20.309], [7.327, 2.321, 22.697], [4.034, 0.93, 20.017], [9.474, 4.987, 17.497], [9.083, 5.17, 24.708], [7.326, 2.736, 19.536], [7.333, 4.847, 22.892], [3.804, 8.27, 19.039], [6.843, 2.693, 11.697], [0.231, 6.407, 18.61], [6.396, 0.959, 13.147], [6.783, 0.807, 20.592], [8.754, 3.306, 16.7], [4.405, 0.392, 16.361], [9.933, 0.305, 17.58], [0.134, 3.729, 18.983], [1.959, 6.281, 20.443], [10.441, 6.747, 13.601], [1.148, 0.956, 19.549], [8.268, 0.654, 14.563], [4.957, 9.635, 11.656], [3.609, 8.507, 16.403], [6.632, 1.57, 15.946], [3.971, 5.174, 19.432], [1.354, 2.0, 16.836], [0.124, 8.357, 16.952], [4.497, 2.035, 14.46]]}, "structure_after_r2SCAN": {"cell_angstrom": [10.5, 10.5, 30.0], "elements": "Si O O Si Si O O O O Si O O O Si O Si O Si O O O O Si O Si Si Si Si O O Si O O O Si Si Si Si O O O O Si O O O Si O O O O O O O O Si O O O O O O O O O Si O Si O Si O Si O O O Hf O O Hf O Hf Hf Hf O O Hf Hf O Hf O O O Hf O Hf O O O O O Hf Hf O O Hf O Hf O O O O O O Hf Hf O O Hf O O O O O Hf O Hf O O O Hf O Hf O O O Hf Hf O O Hf O O O O Pm O O Pm O O O O O O O Pm Pb Pb O O Pm Pm Pm", "tags": "0111101011101010110111000111001100110100100001010011111111011110001000012122112121212112222112111121222122111121111221221211222222122112121121211111111111111111111", "positions_angstrom": [[6.169, 8.598, 8.672], [1.745, 10.291, 11.195], [8.928, 1.992, 10.348], [0.786, 8.96, 11.239], [7.496, 6.555, 12.161], [3.147, 6.063, 6.913], [5.685, 3.7, 13.628], [7.966, 6.501, 6.169], [5.482, 8.228, 10.068], [9.999, -0.136, 18.86], [8.69, 2.381, 13.122], [3.481, 0.656, 8.333], [8.452, 5.216, 12.413], [1.668, 5.991, 7.603], [7.959, 7.789, 13.145], [1.436, 3.488, 6.304], [1.552, 6.967, 15.641], [2.085, 1.067, 12.25], [7.749, 8.847, 8.863], [0.275, 5.567, 11.145], [5.295, 0.969, 10.36], [0.685, 4.31, 16.582], [9.06, 3.06, 6.649], [9.16, 4.525, 7.294], [2.323, 1.757, 8.52], [10.058, 5.39, 12.594], [5.813, 0.019, 16.627], [1.731, 6.186, 10.653], [2.502, 4.258, 5.291], [5.231, 5.897, 5.513], [8.824, 7.881, 9.568], [6.187, 6.05, 15.018], [0.892, 1.212, 9.042], [1.892, 6.64, 9.083], [5.393, 5.294, 13.823], [10.252, 2.535, 13.445], [6.396, 6.218, 6.657], [9.504, 8.141, 13.547], [6.425, 4.864, 7.594], [9.197, 1.808, 7.683], [1.93, 9.516, 17.369], [5.918, 7.503, 7.512], [6.14, 3.351, 7.017], [2.119, 2.193, 6.968], [5.834, 2.175, 8.087], [2.837, 2.982, 9.412], [3.899, 4.96, 5.94], [2.816, 0.449, 13.519], [10.445, 3.09, 5.709], [4.702, 3.563, 6.268], [6.52, 9.173, 16.036], [3.107, 2.33, 11.854], [2.766, 5.015, 11.057], [0.219, 4.168, 13.49], [3.773, 5.479, 14.098], [3.522, 3.555, 10.791], [5.078, 3.745, 10.767], [10.187, 8.702, 10.024], [7.493, 2.953, 6.134], [5.981, 6.116, 12.458], [8.039, 7.09, 10.739], [1.779, 7.661, 11.379], [0.659, 1.83, 12.314], [9.209, 6.753, 8.501], [0.376, 6.528, 6.682], [5.028, 0.92, 8.751], [10.293, 9.123, 12.519], [9.854, 1.72, 9.165], [5.696, 10.062, 8.251], [9.309, 6.097, 7.052], [1.32, 4.409, 7.664], [4.457, 5.007, 17.714], [7.054, 9.813, 22.702], [-0.119, 8.785, 19.047], [1.8, 2.078, 24.468], [5.305, 3.449, 22.992], [2.574, 3.019, 15.222], [8.746, 8.532, 20.938], [3.556, 6.033, 24.095], [9.008, 0.658, 19.892], [1.804, 3.448, 22.995], [2.539, 9.68, 19.304], [8.804, 8.699, 22.995], [5.53, 8.756, 20.859], [5.307, 4.888, 24.519], [7.113, 4.347, 20.284], [-0.176, 7.136, 20.322], [7.053, 7.287, 22.511], [0.056, 6.034, 24.095], [0.051, 7.286, 22.511], [8.804, 7.329, 24.468], [5.719, 5.996, 20.443], [3.686, 6.768, 20.413], [5.306, 10.138, 24.518], [6.856, 7.195, 16.566], [-0.078, 1.708, 14.813], [9.405, 8.99, 14.896], [8.576, 6.005, 20.424], [1.801, 7.328, 24.47], [8.717, 6.422, 16.332], [1.803, 8.698, 22.996], [7.056, 6.034, 24.094], [3.549, 7.286, 22.512], [7.422, 7.91, 18.384], [0.054, 0.785, 24.093], [0.054, 9.812, 22.705], [-0.129, 2.272, 20.387], [5.151, 3.622, 17.272], [2.546, 2.845, 18.39], [5.335, 6.32, 17.546], [0.05, 2.036, 22.509], [3.014, 5.254, 16.986], [7.506, 4.631, 18.32], [1.635, 4.717, 18.595], [7.087, 7.513, 20.274], [8.804, 10.137, 24.518], [3.548, 2.036, 22.509], [6.883, 2.642, 17.5], [0.056, 4.563, 22.706], [1.805, 10.137, 24.519], [1.725, 3.166, 20.854], [5.302, 2.079, 24.464], [1.868, 8.599, 20.859], [2.125, 4.99, 15.156], [1.807, 4.886, 24.52], [3.555, 0.785, 24.093], [8.801, 2.079, 24.464], [3.554, 4.562, 22.705], [5.302, 7.329, 24.467], [8.804, 3.45, 22.993], [5.259, 3.331, 20.9], [7.055, 0.786, 24.091], [3.554, 9.812, 22.705], [8.823, 3.379, 20.962], [6.278, 0.473, 18.11], [5.304, 8.7, 22.994], [3.532, 2.581, 20.145], [7.05, 2.038, 22.508], [3.838, 0.655, 19.849], [9.28, 4.759, 17.315], [8.805, 4.888, 24.518], [7.006, 2.476, 19.441], [7.055, 4.565, 22.703], [3.593, 7.999, 18.906], [6.751, 2.517, 11.689], [0.028, 6.173, 18.409], [6.347, 0.805, 13.112], [6.632, 0.487, 20.409], [8.577, 3.028, 16.553], [4.272, 0.155, 16.21], [9.768, 0.117, 17.293], [-0.073, 3.47, 18.796], [1.728, 6.026, 20.27], [10.302, 6.713, 13.504], [0.901, 0.677, 19.327], [8.233, 0.644, 14.601], [4.976, 9.609, 11.706], [3.405, 8.248, 16.205], [6.465, 1.363, 15.842], [3.755, 4.925, 19.25], [1.117, 1.879, 16.742], [-0.043, 8.107, 16.771], [4.407, 1.841, 14.443]]}, "notes_on_the_results": {"known_limit": "Where our DFT code holds a lanthanide's 4f shell in the core, it uses pslibrary's PAW files with an added f projector. That projector was set by agreement with VASP, so a repeat in VASP isn't wholly independent. "}, "run_times": ["melt and quench of 2 cells with the learned potential PET-MAD, 64 runs (163 atoms): 2,333 to 4,987 s each on 4 vCPUs (AMD EPYC, Intel Xeon).", "r²SCAN relaxation in our DFT code, 128 runs (163 atoms): 156 to 1,598 s each on 16 vCPUs (AMD EPYC, Intel Xeon).", "HSE06 single point in our DFT code, 4 runs (163 atoms): 1,265 to 1,348 s each on 16 vCPUs (AMD EPYC, Intel Xeon)."]}